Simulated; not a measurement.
{"formula": "RuP", "space_group": "Pnma", "property": "altermagnetism and spin splitting", "method": {"name": "r²SCAN", "program": "dft", "known_error": "Its classing of a given order agreed with a second analysis for all 137 antiferromagnets in our tests, so it is as sure as the calculated order and structure."}, "caution": "The crystal's structure or ground state is in some doubt; see the notes after the results.", "values": {"is_altermagnet": false, "largest_spin_moment_within_a_sphere_μB": 0.25, "best_other_order_less_best_altermagnet_meV_per_magnetic_atom": -8.4}, "structure": {"cell": {"a": 5.527, "b": 3.183, "c": 6.129}, "sites": [["Ru", "4c", 0.0122, 0.25, 0.2068], ["P", "4c", 0.3102, 0.25, 0.9341]], "relaxed_in": "r²SCAN", "starting_structure": "a calculated one from the Materials Project"}, "ground_state": {"method": "r²SCAN", "program": "dft", "energy_above_hull_meV_per_atom": 0, "magnetic_order": "antiferromagnetic"}, "notes_on_the_results": {"notes": ["In the calculated order, spins are parallel out to 2.81 Å, and opposed in all of the Ru–Ru pairs at 3.00 Å and in none at 3.18 Å. The real crystal's pattern can be another.", "It isn't an altermagnet, since an inversion takes one spin's atoms to the other's, which makes the two spins' bands the same at every k-point. Of the orders that were searched, the best altermagnet lies 8.4 meV per Ru higher. That compares the best order of each sort on the structure and k-points of the search's rougher runs, and so leaves out what each gains by relaxing.", "The remaining notes are on the crystal's structure and ground state.", "DFT often gives a metal weak moments that the real one lacks, so this one's may not be real."]}}